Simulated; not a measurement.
{"material": "Sc₅Si₃ on BAs(001)", "family": "metallic compounds on III–V and II–VI semiconductors", "design": {"semiconductor": "BAs", "face": "(001)", "contact": "Sc5Si3"}, "name": "Sc₅Si₃ on BAs(001)", "semiconductor": "BAs", "semiconductor_face": "(001)", "contact": "Sc5Si3", "contact_structure": "Mn₅Si₃ type", "contact_space_group": "P6_3/mcm", "spin": "none, so any magnetic order is left out", "terminating_element": null, "segregated_element": null, "method": "Periodic cells of alternating semiconductor and contact, each with two interfaces and its own orientation of the contact, which takes the strain. The learned potential PET-MAD chose each cell's endings and arrangement. Our DFT code then relaxed all but the semiconductor's middle in r²SCAN (PAW, 480 eV). A barrier joins r²SCAN's Fermi level to the bulk's HSE06 band edges through the electrostatic potential in that middle, with spin–orbit coupling in the valence edge. It and the interface energy are means of the cell's two interfaces. The interface energy is against the bulk semiconductor and the strained contact, whose strain energy is the learned potential's, at the chemical potentials given, and against the pure element for any added atoms. A relaxation has settled once its forces are under 0.12 eV/Å and the next step promises under 0.03 eV, or once they are under 0.35 eV/Å and two steps have gained under 0.03 eV.", "check_against_measurements": {"summary": "This method failed its comparison with measurements on such contacts. Against 47 published barriers of cleanly laid contacts on III–V crystals, nearly all pure metals and two on an antimony-covered face, it was 0.30 eV off (root mean square), and 0.19 eV too low on average. The difference between two contacts on one crystal was 0.22 eV off, which is worse than the 0.17 eV of predicting none, though the difference between two semiconductors under one metal did beat that. These compounds, the ordered alloys and interface energies are unchecked. So these values are this method's, and aren't known to be a real contact's.", "properties": {}}, "notes": ["arsenic's chemical potential is against its layers as r²SCAN relaxed them, which lie much further apart than in grey arsenic", "every interface is clean and at 0 K; the search lets the outer 3 to 4 Å of each crystal mix, which for a reactive metal can take up most or all of the contact, as that may be only 11 Å thick", "the search is short and can miss the lowest arrangement, and the barriers have no image lowering or band bending", "the k-mesh is shifted to leave out the zone's centre, so states at a band's very edge aren't sampled; a negative barrier means that the Fermi level lies in the band, and its size is rough", "VASP supplied the band edges' small steps from the k-mesh to the true extrema, and the spin–orbit shift"], "caution": "Some of these results are doubtful; see the notes after them.", "electron_barrier_eV": 0.95, "hole_barrier_eV": 0.81, "hse06_band_gap_eV": 1.76, "interface_energy_J_per_m2": 0.08, "values_are": "means over the cells", "cells_without_a_result": 0, "barrier_standard_error_eV": 0.14, "barrier_standard_error_is": "from the 0.14 eV by which such a contact's cells usually scatter", "chemical_potentials_against_the_elements_eV": {"B": -0.1, "As": -0.1, "Sc": -0.67, "Si": -1.11}, "cells": [{"contact_face": "(10-11)", "contact_strains_percent": [3.5, -6.3], "area_angstrom2": 68.7, "formula": "As66B61Sc30Si14", "electron_barrier_eV": 0.95, "hole_barrier_eV": 0.81, "interface_energy_J_per_m2": 0.08, "rough_electron_barriers_at_the_semiconductors_upper_and_lower_faces_from_the_field_in_its_middle_eV": [1.04, 0.87], "k_mesh": [4, 4, 1], "largest_force_eV_per_angstrom": 0.117, "relaxation_settled": true, "thickest_mixed_layer_angstrom": 1.8, "contact_atoms": 44, "contact_atoms_over_3.6_angstrom_from_the_semiconductors": 23, "structure_from_the_learned_potential": {"lattice_angstrom": [[3.384, 6.769, 0.0], [-6.769, 6.769, 0.0], [-2.297, 1.211, 38.375]], "species": ["Si", "Sc", "Sc", "Sc", "Sc", "Si", "Si", "Sc", "As", "Sc", "Sc", "Sc", "Sc", "As", "As", "As", "As", "As", "B", "B", "B", "B", "B", "B", "As", "As", "As", "As", "As", "As", "B", "B", "B", "B", "B", "B", "As", "As", "As", "As", "As", "As", "B", "B", "B", "B", "B", "B", "As", "As", "As", "As", "As", "As", "B", "B", "B", "B", "B", "B", "As", "As", "As", "As", "As", "As", "B", "B", "B", "B", "B", "B", "As", "As", "As", "As", "As", "As", "B", "B", "B", "B", "B", "B", "As", "As", "As", "As", "As", "As", "B", "B", "B", "B", "B", "B", "As", "As", "As", "As", "As", "As", "B", "B", "B", "B", "B", "B", "As", "As", "As", "As", "As", "As", "B", "B", "B", "B", "B", "B", "As", "As", "As", "As", "As", "As", "B", "B", "B", "B", "B", "B", "B", "As", "As", "As", "As", "As", "Sc", "Sc", "As", "Sc", "Sc", "Sc", "Sc", "Sc", "Si", "Si", "Si", "Sc", "Sc", "Si", "Sc", "Si", "Sc", "Si", "Sc", "Sc", "Sc", "Sc", "Si", "Sc", "Si", "Sc", "Si", "Sc", "Sc", "Si", "Sc", "Si", "Sc"], "cartesian_positions_angstrom": [[-2.008, 8.463, -15.629], [-4.946, 8.218, -15.618], [2.717, 6.007, -15.112], [-2.5, 6.004, -14.928], [-1.691, 10.707, -14.15], [-4.485, 10.398, -14.12], [-1.968, 3.509, -14.2], [-0.038, 8.007, -13.73], [-5.109, 6.555, -13.595], [-0.094, 1.852, -13.019], [0.122, 4.993, -12.809], [-3.54, 8.215, -12.232], [-3.249, 12.039, -11.852], [-1.552, 10.017, -11.511], [1.561, 6.987, -11.469], [-1.65, 6.532, -11.44], [1.587, 3.313, -11.292], [-1.594, 3.459, -11.276], [-3.31, 6.742, -10.237], [-3.325, 10.101, -10.222], [3.258, 6.863, -10.197], [-3.342, 3.37, -10.184], [-0.036, 6.775, -10.143], [-0.01, 3.396, -9.98], [-3.403, 5.095, -9.029], [-3.365, 8.418, -9.013], [-3.387, 11.874, -9.002], [0.004, 8.474, -8.958], [-0.015, 1.664, -8.917], [0.012, 5.114, -8.898], [-5.07, 5.098, -7.808], [-5.062, 8.432, -7.789], [-1.682, 8.471, -7.777], [-1.713, 5.095, -7.768], [1.698, 5.082, -7.754], [1.679, 8.451, -7.738], [-1.7, 10.168, -6.598], [-5.063, 10.14, -6.588], [-5.066, 6.764, -6.578], [-1.7, 6.78, -6.575], [-1.702, 3.394, -6.575], [1.703, 6.768, -6.554], [-6.76, 6.771, -5.374], [0.002, 3.384, -5.388], [-0.002, 6.766, -5.378], [-3.391, 3.392, -5.384], [-3.382, 6.771, -5.377], [-3.382, 10.155, -5.384], [0.003, 1.696, -4.186], [0.001, 5.075, -4.187], [-0.002, 8.464, -4.189], [-3.385, 5.08, -4.184], [-3.383, 8.464, -4.186], [-3.383, 11.846, -4.186], [-5.077, 5.077, -2.992], [-5.077, 8.461, -2.992], [1.692, 5.077, -2.992], [-1.692, 1.692, -2.992], [-1.692, 5.077, -2.992], [-1.692, 8.461, -2.992], [-5.077, 6.769, -1.795], [-5.077, 10.154, -1.795], [1.692, 6.769, -1.795], [-1.692, 3.384, -1.795], [-1.692, 6.769, -1.795], [-1.692, 10.154, -1.795], [-3.384, 3.384, -0.598], [-3.384, 6.769, -0.598], [-3.384, 10.154, -0.598], [-6.769, 6.769, -0.598], [0.0, 3.384, -0.598], [0.0, 6.769, -0.598], [-3.384, 5.077, 0.598], [-3.384, 8.461, 0.598], [-3.384, 11.846, 0.598], [0.0, 1.692, 0.598], [0.0, 5.077, 0.598], [0.0, 8.461, 0.598], [-1.692, 1.692, 1.795], [-1.692, 5.077, 1.795], [-1.692, 8.461, 1.795], [-5.077, 5.077, 1.795], [-5.077, 8.461, 1.795], [1.692, 5.077, 1.795], [-1.692, 3.384, 2.992], [-1.692, 6.769, 2.992], [-1.692, 10.154, 2.992], [-5.077, 6.769, 2.992], [-5.077, 10.154, 2.992], [1.692, 6.769, 2.992], [-6.769, 6.768, 4.189], [-0.0, 3.384, 4.188], [-0.001, 6.768, 4.189], [-3.385, 3.381, 4.186], [-3.385, 6.766, 4.189], [-3.386, 10.154, 4.186], [0.004, 1.694, 5.385], [-0.002, 5.075, 5.385], [-0.0, 8.461, 5.385], [-3.383, 5.07, 5.382], [-3.389, 8.463, 5.38], [-3.386, 11.845, 5.385], [-5.074, 5.073, 6.575], [-1.7, 8.46, 6.573], [1.695, 8.458, 6.577], [-1.694, 5.067, 6.582], [1.688, 5.076, 6.582], [-5.074, 8.463, 6.586], [-1.701, 6.768, 7.761], [1.695, 6.77, 7.774], [-5.072, 6.763, 7.771], [-1.701, 10.152, 7.773], [-1.688, 3.369, 7.785], [1.693, 3.391, 7.789], [-0.019, 6.772, 8.953], [-0.011, 10.148, 8.96], [-3.373, 13.524, 8.962], [-3.377, 6.764, 8.973], [-3.384, 10.176, 8.986], [0.003, 3.364, 8.998], [-3.394, 5.051, 10.143], [0.004, 5.098, 10.139], [-3.397, 8.478, 10.151], [-0.017, 8.455, 10.159], [0.027, 1.637, 10.178], [-3.37, 11.872, 10.191], [1.727, 8.277, 11.322], [-1.706, 5.062, 11.342], [1.683, 5.215, 11.357], [-1.754, 8.508, 11.394], [-5.034, 5.089, 11.403], [-5.053, 8.413, 11.416], [1.567, 6.758, 12.15], [1.67, 3.349, 12.534], [-1.555, 3.35, 12.536], [-2.057, 6.753, 12.6], [-1.806, 10.214, 12.646], [-4.762, 6.716, 12.727], [0.111, 8.334, 13.146], [0.141, 5.321, 13.385], [2.522, 6.844, 14.041], [-3.664, 10.99, 14.44], [-3.198, 4.429, 14.474], [-0.139, 2.569, 14.922], [-1.977, 7.238, 15.662], [-5.349, 6.54, 15.622], [0.135, 8.896, 15.743], [-4.177, 8.908, 15.943], [-0.512, 4.969, 16.086], [1.482, 6.791, 16.633], [-2.042, 10.333, 16.908], [-3.436, 5.343, 17.249], [-1.757, 3.123, 17.635], [0.379, 1.425, 17.649], [1.448, 3.934, 17.805], [-0.641, 8.314, 18.056], [-3.569, 7.82, 18.312], [-2.927, 12.678, 18.947], [-1.156, 5.889, 18.958], [-3.775, 3.812, 19.716], [-3.297, 10.165, 19.642], [1.244, 7.81, 20.042], [-0.957, 3.567, 20.221], [-5.547, 8.603, 20.42], [-3.925, 6.382, 20.623], [1.244, 4.91, 21.129], [-2.124, 8.229, 21.35], [3.008, 6.806, 21.794], [-2.257, 11.345, 21.863], [-0.116, 9.709, 22.57], [-2.117, 5.317, 22.409]]}, "structure_relaxed_in_r2scan": {"lattice_angstrom": [[3.384, 6.769, 0.0], [-6.769, 6.769, 0.0], [-2.307, 1.221, 38.419]], "species": ["Si", "Sc", "Sc", "Sc", "Sc", "Si", "Si", "Sc", "As", "Sc", "Sc", "Sc", "Sc", "As", "As", "As", "As", "As", "B", "B", "B", "B", "B", "B", "As", "As", "As", "As", "As", "As", "B", "B", "B", "B", "B", "B", "As", "As", "As", "As", "As", "As", "B", "B", "B", "B", "B", "B", "As", "As", "As", "As", "As", "As", "B", "B", "B", "B", "B", "B", "As", "As", "As", "As", "As", "As", "B", "B", "B", "B", "B", "B", "As", "As", "As", "As", "As", "As", "B", "B", "B", "B", "B", "B", "As", "As", "As", "As", "As", "As", "B", "B", "B", "B", "B", "B", "As", "As", "As", "As", "As", "As", "B", "B", "B", "B", "B", "B", "As", "As", "As", "As", "As", "As", "B", "B", "B", "B", "B", "B", "As", "As", "As", "As", "As", "As", "B", "B", "B", "B", "B", "B", "B", "As", "As", "As", "As", "As", "Sc", "Sc", "As", "Sc", "Sc", "Sc", "Sc", "Sc", "Si", "Si", "Si", "Sc", "Sc", "Si", "Sc", "Si", "Sc", "Si", "Sc", "Sc", "Sc", "Sc", "Si", "Sc", "Si", "Sc", "Si", "Sc", "Sc", "Si", "Sc", "Si", "Sc"], "cartesian_positions_angstrom": [[-2.018, 8.455, -15.676], [-4.939, 8.236, -15.649], [2.733, 6.008, -15.163], [-2.506, 5.993, -14.988], [-1.687, 10.668, -14.176], [-4.506, 10.41, -14.128], [-2.021, 3.477, -14.225], [-0.026, 7.981, -13.798], [-5.129, 6.547, -13.614], [-0.084, 1.904, -13.067], [0.113, 4.996, -12.831], [-3.563, 8.183, -12.201], [-3.241, 12.027, -11.853], [-1.54, 10.007, -11.531], [1.582, 7.022, -11.476], [-1.643, 6.507, -11.413], [1.56, 3.316, -11.295], [-1.6, 3.491, -11.248], [-3.401, 6.727, -10.246], [-3.339, 10.103, -10.228], [3.32, 6.862, -10.19], [-3.355, 3.371, -10.184], [-0.014, 6.776, -10.156], [-0.012, 3.411, -9.965], [-3.406, 5.095, -9.015], [-3.364, 8.413, -9.015], [-3.392, 11.877, -9.0], [0.004, 8.47, -8.963], [-0.006, 1.669, -8.916], [0.023, 5.122, -8.886], [-5.076, 5.089, -7.796], [-5.056, 8.438, -7.78], [-1.687, 8.469, -7.78], [-1.714, 5.096, -7.767], [1.708, 5.081, -7.741], [1.682, 8.448, -7.742], [-1.7, 10.162, -6.592], [-5.064, 10.14, -6.581], [-5.067, 6.764, -6.576], [-1.702, 6.778, -6.572], [-1.7, 3.392, -6.575], [1.705, 6.769, -6.55], [-6.757, 6.774, -5.37], [0.002, 3.382, -5.386], [-0.002, 6.764, -5.378], [-3.391, 3.39, -5.385], [-3.383, 6.77, -5.373], [-3.382, 10.153, -5.382], [0.003, 1.695, -4.183], [-0.001, 5.073, -4.187], [-0.003, 8.463, -4.189], [-3.385, 5.077, -4.183], [-3.385, 8.463, -4.184], [-3.382, 11.845, -4.185], [-5.077, 5.077, -2.992], [-5.077, 8.461, -2.992], [1.692, 5.077, -2.992], [-1.692, 1.692, -2.992], [-1.692, 5.077, -2.992], [-1.692, 8.461, -2.992], [-5.077, 6.769, -1.795], [-5.077, 10.154, -1.795], [1.692, 6.769, -1.795], [-1.692, 3.384, -1.795], [-1.692, 6.769, -1.795], [-1.692, 10.154, -1.795], [-3.384, 3.384, -0.598], [-3.384, 6.769, -0.598], [-3.384, 10.154, -0.598], [-6.769, 6.769, -0.598], [0.0, 3.384, -0.598], [0.0, 6.769, -0.598], [-3.384, 5.077, 0.598], [-3.384, 8.461, 0.598], [-3.384, 11.846, 0.598], [0.0, 1.692, 0.598], [0.0, 5.077, 0.598], [0.0, 8.461, 0.598], [-1.692, 1.692, 1.795], [-1.692, 5.077, 1.795], [-1.692, 8.461, 1.795], [-5.077, 5.077, 1.795], [-5.077, 8.461, 1.795], [1.692, 5.077, 1.795], [-1.692, 3.384, 2.992], [-1.692, 6.769, 2.992], [-1.692, 10.154, 2.992], [-5.077, 6.769, 2.992], [-5.077, 10.154, 2.992], [1.692, 6.769, 2.992], [-6.768, 6.769, 4.186], [0.001, 3.384, 4.185], [-0.001, 6.768, 4.186], [-3.384, 3.384, 4.182], [-3.385, 6.768, 4.186], [-3.385, 10.155, 4.184], [0.004, 1.693, 5.38], [-0.0, 5.074, 5.382], [0.0, 8.464, 5.377], [-3.383, 5.072, 5.38], [-3.386, 8.465, 5.376], [-3.385, 11.846, 5.381], [-5.074, 5.076, 6.572], [-1.697, 8.468, 6.565], [1.695, 8.46, 6.567], [-1.692, 5.069, 6.577], [1.691, 5.078, 6.578], [-5.072, 8.465, 6.579], [-1.698, 6.776, 7.75], [1.696, 6.775, 7.763], [-5.07, 6.767, 7.765], [-1.699, 10.155, 7.768], [-1.686, 3.369, 7.776], [1.694, 3.389, 7.782], [-0.015, 6.776, 8.933], [-0.007, 10.147, 8.954], [-3.373, 13.533, 8.953], [-3.374, 6.769, 8.961], [-3.382, 10.179, 8.985], [0.005, 3.368, 8.987], [-3.382, 5.061, 10.133], [0.008, 5.104, 10.118], [-3.39, 8.472, 10.156], [-0.004, 8.45, 10.145], [0.027, 1.646, 10.181], [-3.375, 11.885, 10.187], [1.725, 8.288, 11.332], [-1.687, 5.065, 11.33], [1.669, 5.227, 11.35], [-1.733, 8.496, 11.369], [-5.031, 5.103, 11.367], [-5.046, 8.426, 11.417], [1.576, 6.762, 12.166], [1.698, 3.394, 12.506], [-1.554, 3.361, 12.518], [-2.027, 6.749, 12.576], [-1.774, 10.219, 12.572], [-4.764, 6.716, 12.7], [0.137, 8.33, 13.198], [0.177, 5.329, 13.474], [2.522, 6.81, 14.072], [-3.53, 10.937, 14.456], [-3.198, 4.404, 14.532], [-0.157, 2.562, 14.966], [-2.042, 7.278, 15.669], [-5.333, 6.508, 15.633], [0.119, 8.888, 15.76], [-4.249, 8.923, 15.976], [-0.603, 4.971, 16.118], [1.476, 6.756, 16.631], [-2.054, 10.334, 16.933], [-3.366, 5.327, 17.227], [-1.727, 3.068, 17.669], [0.413, 1.429, 17.628], [1.422, 3.937, 17.856], [-0.654, 8.305, 18.052], [-3.557, 7.803, 18.337], [-2.941, 12.691, 18.965], [-1.175, 5.893, 18.972], [-3.781, 3.788, 19.725], [-3.318, 10.161, 19.655], [1.239, 7.804, 20.039], [-0.955, 3.57, 20.223], [-5.57, 8.592, 20.436], [-3.915, 6.377, 20.644], [1.226, 4.901, 21.176], [-2.148, 8.25, 21.38], [2.965, 6.83, 21.845], [-2.276, 11.379, 21.856], [-0.155, 9.725, 22.601], [-2.15, 5.309, 22.437]]}}], "notes_on_the_results": {"notes": ["in cell 1 the two interfaces together are rich in the semiconductor's anions, as the search could choose among a face's endings and add atoms; a real contact with fewer to draw on could have another barrier", "the chemical potentials given are in the middle of the range that the two crystals allow; the search could add or remove atoms at those, as if from a reservoir, and the interface energy includes what that gained; had the two crystals been their only source, with pure elements left over, the same cells would give about 0.7 J/m², or less if those elements reacted in turn", "in its cell the two crystals have mixed, so the interface isn't abrupt: the barrier there is that of the mixed layer found, and not of the contact's own crystal and face, and the interface energy includes the heat of that reaction, as far as this thin cell and short search let it go"]}, "run_times": ["structure search with the learned potential PET-MAD (171 atoms): 928 s on 16 vCPUs (AMD EPYC).", "r²SCAN relaxation in our DFT code (171 atoms): 207 s on 16 vCPUs (Intel Xeon).", "r²SCAN single point in our DFT code (171 atoms): 1,540 s on 16 vCPUs (Intel Xeon)."]}